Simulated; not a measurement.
{"formula": "Ca3MgAu3", "space_group": "Cmcm", "property": "plasma frequency and Fermi velocity", "method": {"name": "r²SCAN", "program": "The DFT code and BoltzTraP2 26.3.1", "known_error": "In our tests on 28 metals, its plasma frequencies missed the measured ones by 13% in the median and were mostly too high, most of all in the magnets Fe and FeSn, at 1.7 and 2.6 times the measured."}, "notes": ["BoltzTraP2 interpolated the bands from 14110 irreducible k-points. The sums over the Fermi surface are at 300 K, without spin–orbit coupling. The plasma frequency is Drude's, unscreened. All electrons are taken to have one mean free path λ, which isn't calculated. Correlations that make electrons heavier are left out."], "structure": {"cell": {"a": 4.215, "b": 10.997, "c": 14.941}, "sites": [["Ca", "4c", 0, 0.0303, 0.25], ["Ca", "8f", 0, 0.3028, 0.1056], ["Mg", "4a", 0, 0, 0], ["Au", "4c", 0, 0.7498, 0.25], ["Au", "8f", 0, 0.4077, 0.5955]], "relaxed_in": "r²SCAN", "starting_structure": "a calculated one from the Alexandria database"}, "values": {"plasma_frequency_eV": 3.94, "rms_fermi_velocity_1e5_m_per_s": 5.18, "resistivity_times_mean_free_path_1e-16_ohm_m2": 18.6, "lowest_plasma_frequency_eV": 2.95, "highest_plasma_frequency_eV": 4.71, "resistivity_times_mean_free_path_along_best_axis_1e-16_ohm_m2": 14.8, "resistivity_times_mean_free_path_along_worst_axis_1e-16_ohm_m2": 30.2}, "ground_state": {"method": "r²SCAN", "program": "dft", "energy_above_hull_meV_per_atom": 40, "magnetic_order": "none"}, "notes_on_the_results": {"notes": ["The plasma frequency is 4.71 eV along c, 3.97 along a and 2.95 along b, with a root mean square of 3.94. On their own k-mesh, these sums have 0.55 states per eV and atom at the Fermi level.", "The resistivity times λ is 14.8 × 10⁻¹⁶ Ω m² along c, 16.6 along a and 30.2 along b, with a harmonic mean of 18.6."]}, "run_times": {"this_property": ["r²SCAN single point with band energies, 35 runs (14 atoms, 180 k-points): from 14 s (bands at 60 k-points) to 69 s (bands at 882 k-points) on 16 vCPUs (AMD EPYC), summing to 27 min.", "BoltzTraP2, band interpolation and Boltzmann transport, 5 runs (14 atoms): from 6 s (9 bands, 60 irreducible k-points) to 30 s (10 bands, 1,930 irreducible k-points) on 4 vCPUs (AMD EPYC), summing to 63 s.", "BoltzTraP2, band interpolation and Boltzmann transport, 2 runs (14 atoms, 10 bands): 88 s (5,335 irreducible k-points) and 12 min (14,110 irreducible k-points) on 32 vCPUs.", "Together these used 15 vCPU-hours."]}}